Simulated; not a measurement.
{"material": "amorphous SiO₂/largely crystalline HfO₂ with an oxide layer of V, at 10.9×10¹⁴ cations/cm²", "family": "thinner and thicker dipole layers between amorphous silica and largely crystalline hafnia", "design": {"dopant": "V", "codopant": null, "share": 50, "cations": 12}, "added_cations_1e14_per_cm2": {"V": 10.88}, "method": "Learned potentials made this structure. NEP89 quenched the two films, and PET-MAD relaxed them, and then, with every mass set to 25 u, melted the middle of the stack at 5000 K, held it at 3200 K for 4.5 ps, cooled it to 1400 K in 9 ps and then to 100 K, and relaxed it. r²SCAN at 500 eV (PAW, Γ point, dipole correction) then relaxed it for up to 12 steps, towards 0.12 eV/Å. Atoms tagged 0 stayed where the potentials put them, and those tagged 2 moved as one body. The undoped stacks' and crystalline oxides' values were calculated beforehand in the DFT code, with the same PAW files. A threshold shift is the vacuum step of a blank, which is the same stack with a layer of HfO₂, less this stack's. Each film's order is measured by the strongest Bragg peak of its outermost 12 cations, which is 1 in a perfect crystal. With only that many atoms, even a glass has a sizeable peak by chance. They are mostly atoms that are held during the melt, so either film can be less ordered nearer the layer. A cell counts only if a chain of bonds to oxygen joins the silica to the hafnia. By our own rule, a bond is within 1.25 times the sum of two covalent radii, or 3.1 Å for Ag, Cd, Hg, Tl, Pb, Bi and Po. This test wasn't applied to the blank's cells, or to those of the check against measurements. The blank's layer has as many cations as this one. What HSE06 adds to the blank is taken from a blank with eight.", "check_against_measurements": "At this dose the method failed its check. With La, Al and Y, mean shifts from the blank were 0.37 V off, where predicting no shift gives 0.29, though the three came out in the measured order. From the stack with no layer, which wasn't the check's zero, they were 0.20 V off. The measured values were interpolated or scaled from other doses, and the other elements and quantities are unchecked at this one. No measured shift was compared for V.", "limits": "There is no silicon channel, gate metal or fixed charge, and the layer was put at the interface by hand. The potentials have no explicit long-range electrostatics. PET-MAD's energies favour large dipoles more than r²SCAN's do, so it probably exaggerates differences between layers. The slab's free faces can set its gap. The melt's height is fixed by an assumed volume for each oxide, which the added thickness mostly repeats.", "zero_of_the_shifts": "The blank only adds HfO₂ to HfO₂, which should shift nothing, yet its vacuum step lies 0.41 ± 0.05 V from that of the stack with no layer, for an unknown cause. So the zero of these shifts is unsure by about that much, and those from the blank were mostly more negative than the measured ones.", "threshold_shift_of_all_cells_V": {"mean": -0.652, "standard_error": 0.079, "cells": 111, "mean_from_the_stack_with_no_layer": -0.259}, "r2SCAN": {"vacuum_step_hafnia_less_silica_eV": -1.284, "slab_gap_eV": 1.82, "highest_filled_state_shares": {"O": 0.95, "Si": 0.0, "Hf": 0.04, "V": 0.0}, "lowest_empty_state_shares": {"O": 0.22, "Si": 0.0, "Hf": 0.01, "V": 0.77}, "threshold_shift_V": -1.038, "largest_force_left_eV_per_angstrom": 0.108, "dopants": {"V": {"effective_coordination_number": 3.88, "oxygen_bond_angstrom": 1.728, "share_of_its_oxygens_on_Si": 0.17, "share_of_its_oxygens_on_Hf": 0.63}}, "strongest_Bragg_peak_of_the_outermost": {"Hf": 1.0, "Si": 0.63}, "fewest_bonds_to_cut_to_part_the_films": 3, "Si_O_Si_bridges": 44, "oxygens_on_one_Si": 8, "O_O_bonds": 0}, "structure_from_the_learned_potentials": {"cell_angstrom": [10.5, 10.5, 32.0], "elements": "O O O O O Si Si O Si Si Si Si O O O O O O Si O O O Si O Si Si O Si Si O O O O O O Si O O O O Si O O O O Si Si Si O O O Si Si Si O O O O O O O Si O O O Si O O Si Si O O Hf Hf O Hf Hf O Hf O O O O O Hf O O O O Hf O O Hf Hf Hf Hf Hf O Hf O O Hf Hf O O O O O O O O Hf O O Hf O Hf O O O O O Hf O O Hf O O O O O Hf O O O O Hf O Hf O O O Hf O O O O V V V V O O O V O O O O O O V V O O V O V O O O O V O O V O O V O O O O O O O", "tags": "111000101010110100111100010011000101110011101011010100111101110001110000212121122211121111122121111122212111222222222221211111122122211121121222111111111111111111111111111111111111111111", "positions_angstrom": [[7.736, 0.638, 10.118], [1.176, 7.841, 9.715], [9.804, 6.163, 10.912], [3.056, 2.138, 5.394], [9.836, 2.84, 7.687], [6.588, 8.017, 8.643], [9.774, 5.053, 12.129], [6.633, 6.939, 7.439], [2.719, 8.237, 9.404], [5.746, 5.693, 6.951], [7.067, 4.059, 12.522], [9.728, 3.36, 6.132], [9.588, 9.406, 10.451], [3.291, 0.318, 20.463], [7.892, 8.933, 8.489], [3.465, 0.828, 10.452], [4.562, 0.267, 6.561], [6.863, 2.815, 7.627], [6.404, 6.868, 11.628], [1.641, 2.316, 12.306], [6.796, 7.728, 17.877], [6.392, 7.356, 10.094], [1.737, 2.535, 6.228], [1.404, 1.349, 7.304], [3.181, 6.99, 6.807], [0.691, 6.334, 10.064], [0.522, 5.616, 8.636], [4.098, 9.515, 7.428], [10.385, 9.972, 11.745], [3.603, 10.408, 12.879], [2.936, 9.624, 8.579], [5.341, 8.984, 8.317], [10.031, 4.957, 6.257], [9.94, 1.041, 11.953], [1.696, 6.51, 6.406], [0.35, 2.231, 11.326], [3.466, 8.62, 10.798], [1.439, 10.0, 11.454], [3.284, 7.019, 8.441], [5.412, 4.876, 8.313], [4.653, 1.794, 10.929], [0.6, 1.818, 9.776], [6.347, 5.237, 11.638], [1.871, 3.975, 6.996], [4.119, 2.961, 11.882], [6.883, 3.196, 6.032], [1.904, 5.738, 12.724], [2.947, 2.974, 12.965], [3.531, 8.483, 6.305], [2.783, 4.529, 13.304], [0.426, 2.668, 5.272], [3.039, 10.077, 11.423], [5.512, 3.273, 8.427], [0.095, 1.511, 8.259], [10.144, 3.665, 11.376], [8.431, 4.811, 12.967], [1.862, 5.75, 11.08], [0.379, 5.526, 13.209], [6.562, 4.777, 5.902], [5.699, 0.838, 11.664], [7.522, 2.659, 11.837], [8.656, 10.079, 9.315], [9.449, 0.382, 8.161], [4.343, 6.039, 6.227], [8.344, 2.953, 5.424], [7.286, 1.062, 11.618], [5.493, 2.652, 9.868], [7.684, 7.542, 12.363], [0.892, 5.282, 7.097], [4.426, 1.811, 6.185], [4.299, 2.592, 7.608], [5.72, 2.302, 5.337], [7.373, 1.841, 26.298], [0.429, 3.077, 22.606], [2.12, 0.698, 26.718], [0.305, 8.117, 22.557], [3.873, 1.848, 26.298], [5.95, 9.803, 23.052], [5.148, 10.375, 21.277], [2.118, 5.951, 26.726], [0.37, 3.101, 24.719], [9.12, 8.391, 26.667], [2.081, 7.036, 22.898], [6.592, 6.154, 20.909], [3.913, 3.098, 22.568], [5.625, 0.697, 26.721], [3.161, 0.462, 16.351], [8.254, 4.319, 20.484], [7.921, 8.73, 14.854], [7.544, 5.044, 22.378], [10.432, 1.662, 21.264], [0.368, 5.626, 24.911], [3.868, 7.101, 26.295], [2.018, 5.635, 21.374], [9.121, 9.759, 25.189], [5.444, 5.932, 16.845], [7.416, 8.404, 22.685], [2.028, 4.372, 23.064], [2.94, 0.4, 18.332], [0.723, 3.981, 20.748], [9.118, 5.949, 26.728], [0.37, 1.844, 26.298], [5.622, 9.762, 25.193], [6.352, 0.728, 19.835], [5.62, 5.953, 26.725], [1.66, 9.649, 22.99], [8.59, 7.23, 19.448], [2.158, 1.884, 22.568], [7.373, 0.376, 24.9], [5.62, 3.139, 26.673], [9.121, 3.136, 26.681], [2.12, 9.765, 25.189], [2.117, 8.392, 26.661], [0.37, 8.352, 24.708], [7.371, 7.098, 26.298], [0.37, 0.379, 24.903], [9.12, 4.508, 25.206], [7.38, 3.099, 24.719], [5.617, 8.394, 26.667], [1.519, 10.347, 14.481], [3.871, 8.353, 24.709], [0.281, 6.642, 21.032], [4.873, 5.151, 20.055], [9.728, 7.719, 17.257], [9.142, 9.374, 23.024], [0.537, 7.634, 19.228], [5.688, 7.154, 23.196], [7.375, 8.348, 24.711], [3.869, 5.625, 24.912], [4.018, 6.062, 21.74], [3.874, 0.379, 24.905], [5.62, 4.513, 25.203], [2.122, 3.139, 26.673], [5.825, 3.338, 20.183], [9.21, 4.134, 23.055], [3.363, 3.99, 20.788], [0.369, 7.1, 26.295], [4.848, 6.35, 14.881], [1.51, 0.307, 21.369], [9.119, 0.692, 26.719], [0.432, 9.121, 20.729], [7.372, 5.625, 24.912], [2.118, 4.512, 25.202], [3.872, 3.101, 24.716], [7.21, 2.717, 18.021], [3.958, 8.899, 14.832], [3.944, 5.025, 18.22], [5.189, 2.84, 14.995], [4.155, 7.507, 13.912], [5.901, 2.11, 19.012], [0.488, 2.614, 19.543], [9.058, 5.126, 17.911], [9.542, 2.752, 18.817], [2.545, 7.087, 13.343], [4.04, 7.436, 22.868], [2.491, 7.047, 19.82], [8.562, 6.758, 22.647], [6.086, 3.675, 13.742], [5.954, 1.54, 15.441], [3.867, 7.317, 17.094], [7.719, 0.001, 12.778], [8.033, 4.114, 18.832], [6.894, 7.462, 19.685], [1.968, 8.955, 18.354], [5.69, 4.304, 22.998], [3.053, 0.086, 14.648], [3.492, 2.186, 14.314], [8.37, 6.786, 17.412], [4.378, 1.88, 18.316], [10.002, 9.052, 13.028], [4.427, 9.496, 18.62], [6.598, 5.235, 18.516], [8.256, 8.919, 13.328], [4.962, 1.573, 22.175], [7.446, 6.21, 16.099], [2.217, 4.764, 17.639], [1.083, 5.941, 18.12], [6.787, 8.85, 20.708], [3.58, 8.015, 18.584], [4.98, 7.161, 19.437], [5.245, 4.005, 16.238], [4.013, 8.668, 21.785], [5.167, 7.516, 12.486], [2.255, 4.688, 16.06], [1.639, 3.221, 18.32], [1.176, 0.97, 19.243]]}, "structure_after_r2SCAN": {"cell_angstrom": [10.5, 10.5, 32.0], "elements": "O O O O O Si Si O Si Si Si Si O O O O O O Si O O O Si O Si Si O Si Si O O O O O O Si O O O O Si O O O O Si Si Si O O O Si Si Si O O O O O O O Si O O O Si O O Si Si O O Hf Hf O Hf Hf O Hf O O O O O Hf O O O O Hf O O Hf Hf Hf Hf Hf O Hf O O Hf Hf O O O O O O O O Hf O O Hf O Hf O O O O O Hf O O Hf O O O O O Hf O O O O Hf O Hf O O O Hf O O O O V V V V O O O V O O O O O O V V O O V O V O O O O V O O V O O V O O O O O O O", "tags": "111000101010110100111100010011000101110011101011010100111101110001110000212121122211121111122121111122212111222222222221211111122122211121121222111111111111111111111111111111111111111111", "positions_angstrom": [[7.749, 0.607, 10.153], [1.198, 7.824, 9.742], [9.829, 6.138, 10.919], [3.056, 2.138, 5.394], [9.836, 2.84, 7.687], [6.588, 8.017, 8.643], [9.806, 5.051, 12.154], [6.633, 6.939, 7.439], [2.733, 8.235, 9.41], [5.746, 5.693, 6.951], [7.105, 4.049, 12.549], [9.728, 3.36, 6.132], [9.635, 9.4, 10.428], [3.193, -0.059, 20.6], [7.892, 8.933, 8.489], [3.51, 0.781, 10.511], [4.562, 0.267, 6.561], [6.863, 2.815, 7.627], [6.418, 6.854, 11.634], [1.668, 2.247, 12.317], [6.7, 7.365, 18.021], [6.372, 7.352, 10.099], [1.737, 2.535, 6.228], [1.404, 1.349, 7.304], [3.181, 6.99, 6.807], [0.719, 6.312, 10.076], [0.522, 5.616, 8.636], [4.098, 9.515, 7.428], [10.42, 9.951, 11.736], [3.656, 10.296, 12.94], [2.936, 9.624, 8.579], [5.341, 8.984, 8.317], [10.031, 4.957, 6.257], [9.962, 1.015, 11.95], [1.696, 6.51, 6.406], [0.375, 2.21, 11.337], [3.502, 8.585, 10.8], [1.48, 9.969, 11.477], [3.284, 7.019, 8.441], [5.412, 4.876, 8.313], [4.678, 1.787, 10.956], [0.603, 1.82, 9.778], [6.398, 5.218, 11.64], [1.871, 3.975, 6.996], [4.125, 2.936, 11.922], [6.883, 3.196, 6.032], [1.93, 5.714, 12.753], [2.946, 2.925, 13.0], [3.531, 8.483, 6.305], [2.759, 4.473, 13.348], [0.426, 2.668, 5.272], [3.084, 10.023, 11.474], [5.512, 3.273, 8.427], [0.095, 1.511, 8.259], [10.202, 3.655, 11.429], [8.467, 4.801, 12.996], [1.886, 5.728, 11.105], [0.397, 5.557, 13.232], [6.562, 4.777, 5.902], [5.73, 0.859, 11.718], [7.567, 2.649, 11.862], [8.67, 10.07, 9.319], [9.449, 0.382, 8.161], [4.343, 6.039, 6.227], [8.344, 2.953, 5.424], [7.32, 1.049, 11.656], [5.483, 2.652, 9.875], [7.719, 7.542, 12.324], [0.892, 5.282, 7.097], [4.426, 1.811, 6.185], [4.299, 2.592, 7.608], [5.72, 2.302, 5.337], [7.234, 1.455, 26.471], [0.288, 2.705, 22.775], [1.981, 0.311, 26.89], [0.211, 7.799, 22.713], [3.733, 1.462, 26.47], [5.824, 9.427, 23.21], [5.031, 10.01, 21.447], [1.978, 5.565, 26.898], [0.23, 2.715, 24.892], [8.981, 8.005, 26.84], [1.952, 6.669, 23.07], [6.4, 5.729, 21.037], [3.777, 2.731, 22.745], [5.486, 0.311, 26.894], [3.092, 0.247, 16.446], [8.109, 3.928, 20.632], [7.992, 8.644, 14.852], [7.395, 4.625, 22.522], [10.321, 1.307, 21.405], [0.228, 5.24, 25.083], [3.729, 6.715, 26.468], [1.875, 5.275, 21.552], [8.982, 9.372, 25.361], [5.37, 5.772, 17.018], [7.286, 8.026, 22.867], [1.881, 4.014, 23.23], [2.85, 0.054, 18.458], [0.577, 3.641, 20.93], [8.979, 5.563, 26.901], [0.23, 1.458, 26.471], [5.482, 9.376, 25.365], [6.263, 0.353, 20.021], [5.481, 5.567, 26.897], [1.531, 9.305, 23.139], [8.45, 6.831, 19.637], [2.032, 1.525, 22.728], [7.233, -0.01, 25.073], [5.48, 2.753, 26.845], [8.982, 2.75, 26.853], [1.98, 9.379, 25.362], [1.978, 8.006, 26.834], [0.23, 7.966, 24.881], [7.232, 6.712, 26.47], [0.23, -0.007, 25.075], [8.98, 4.122, 25.378], [7.24, 2.713, 24.892], [5.477, 8.007, 26.84], [1.533, 10.396, 14.451], [3.732, 7.967, 24.882], [0.162, 6.316, 21.175], [4.706, 4.768, 20.165], [9.613, 7.406, 17.485], [9.015, 8.975, 23.186], [0.425, 7.311, 19.38], [5.542, 6.774, 23.375], [7.236, 7.962, 24.884], [3.73, 5.239, 25.085], [3.88, 5.719, 21.852], [3.734, -0.007, 25.078], [5.481, 4.127, 25.375], [1.983, 2.752, 26.845], [5.686, 2.975, 20.315], [9.066, 3.749, 23.219], [3.222, 3.63, 20.944], [0.229, 6.714, 26.467], [4.875, 6.287, 15.023], [1.414, -0.029, 21.504], [8.98, 0.306, 26.891], [0.336, 8.793, 20.864], [7.233, 5.239, 25.084], [1.978, 4.126, 25.374], [3.733, 2.715, 24.888], [7.104, 2.352, 18.165], [3.988, 8.834, 14.91], [3.826, 4.684, 18.299], [5.215, 2.78, 14.998], [4.206, 7.437, 14.017], [5.811, 1.726, 19.175], [0.376, 2.293, 19.702], [8.993, 4.765, 18.078], [9.432, 2.392, 18.974], [2.608, 7.032, 13.4], [3.907, 7.054, 23.029], [2.38, 6.736, 19.977], [8.348, 6.344, 22.769], [6.123, 3.665, 13.775], [5.96, 1.456, 15.411], [3.691, 7.029, 17.181], [7.747, -0.015, 12.82], [7.918, 3.754, 18.971], [6.765, 7.045, 19.847], [1.851, 8.644, 18.465], [5.529, 3.926, 23.164], [3.066, 0.059, 14.703], [3.499, 2.121, 14.347], [8.289, 6.413, 17.595], [4.299, 1.518, 18.454], [10.029, 9.027, 13.013], [4.319, 9.129, 18.762], [6.529, 4.891, 18.642], [8.291, 8.885, 13.327], [4.83, 1.211, 22.326], [7.4, 5.929, 16.235], [2.106, 4.448, 17.722], [1.037, 5.696, 18.185], [6.629, 8.42, 20.871], [3.425, 7.673, 18.706], [4.87, 6.739, 19.447], [5.229, 3.857, 16.303], [3.871, 8.315, 21.978], [5.208, 7.447, 12.567], [2.139, 4.31, 16.142], [1.482, 2.975, 18.486], [1.128, 0.678, 19.385]]}, "notes_on_the_results": {"note": "This is one small cell. Its step scatters from cell to cell by 0.6 to 1.2 V, depending on the layer, so only the mean of many is a prediction. A state's shares are as the DFT code divides it among the atoms, and another division would give other shares. In 27 of the 111 cells in the mean, cutting 3 bonds or fewer would part the two films. The other 84 have a mean shift of −0.61 ± 0.08 V."}, "run_times": ["melt and quench of 2 cells with the learned potential PET-MAD, 64 runs (186 atoms): 2,496 to 8,073 s each on 4 vCPUs (AMD EPYC, Intel Xeon).", "r²SCAN relaxation, 127 runs (186 atoms): 136 to 1,476 s each on 16 vCPUs (AMD EPYC, Intel Xeon).", "HSE06 single point, 4 runs (186 atoms): 783 to 1,793 s each on 16 vCPUs (AMD EPYC, Intel Xeon)."]}